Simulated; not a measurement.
{"formula": "Ba3Ga2Al4", "space_group": "C2/m", "property": "orbital make-up of the electronic states", "method": {"name": "r²SCAN, with Löwdin's projections of the states", "program": "our DFT code", "known_error": "In our tests on 61 crystals, our DFT code and VASP agreed within 0.05 eV on a centre and 1 point on a share nine times in ten, but another choice of orbitals often changes a share by 10 to 60% of itself, and typically moves a centre by 0.1 eV, or by 0.3 for an early metal's d and 0.7 for a metal's p."}, "notes": ["Our DFT code projects the states on free atoms' orbitals, made orthogonal by Löwdin's method, and our own script averages over energy, so counts and shares are approximate.", "A shell's centre is the mean energy of the middle 80% of its filled states, over all its element's atoms, and its marks are the means around their 10% and 90% points. Its count includes its share of the bonds, so a formally empty shell has one too.", "Energies are from the Fermi level, and states are counted down to −17 eV. A shell may have gaps between its marks, so its centre is a mean and needn't be a level. Weight in a distant band can pull a mark far out, and the centre too.", "Densities of states are of both spins, and are converged to about 5%, except beside narrow peaks and in dips. Those at the Fermi level are averaged over about 0.1 eV, so beside a steep edge they take in its tail.", "The rest of the states lies in shells that aren't named, such as most elements' outer s, or in no orbital, as between the atoms. Most metals' empty p shells aren't projected on, so their neighbours' counts and shares take in part of that weight.", "The empty d shell of Ba is projected on for the shares, and not for the counts.", "The d shell of Ba is wide enough to take in part of the neighbours' states, so its weight at the Fermi level can be too high.", "These states are calculated without spin–orbit coupling, which would split Ba 5p."], "values": {"filled_shells": {"Ba 5p": {"electrons_per_atom": 6.0, "centre_eV": -13.87, "lower_mark_eV": -14.3, "upper_mark_eV": -13.3}, "Ga 4s": {"electrons_per_atom": 1.2, "centre_eV": -6.42, "lower_mark_eV": -8.4, "upper_mark_eV": -2.8}, "Ga 4p": {"electrons_per_atom": 2.7, "centre_eV": -2.35, "lower_mark_eV": -6.0, "upper_mark_eV": -0.6}, "Al 3p": {"electrons_per_atom": 2.5, "centre_eV": -2.17, "lower_mark_eV": -7.3, "upper_mark_eV": -0.4}}, "states_at_the_fermi_level_per_eV_per_atom": 0.52, "mean_states_per_eV_per_atom_in_ranges_from_the_fermi_level": {"−1.5 to 0 eV": 0.63, "−0.3 to 0 eV": 0.44, "0 to 0.3 eV": 0.52, "0 to 1.5 eV": 0.45}, "shares_at_the_fermi_level_percent": {"Ba 5d": 43, "Al 3p": 35, "Ga 4p": 15, "Ga 4s": 1, "the rest": 7}, "states_at_the_fermi_level_per_eV_per_atom_of_its_element": {"Ba 5d": 0.67, "Ga 4s": 0.026, "Ga 4p": 0.34, "Al 3p": 0.41}}, "structure": {"cell": {"a": 13.023, "b": 4.417, "c": 9.73, "beta": 111.11}, "sites": [["Ba", "2a", 0, 0, 0], ["Ba", "4i", 0.4033, 0, 0.3239], ["Ga", "4i", 0.3159, 0, 0.7045], ["Al", "4i", 0.164, 0, 0.4335], ["Al", "4i", 0.2689, 0, 0.9438]], "relaxed_in": "r²SCAN", "starting_structure": "a calculated one from the Alexandria database"}, "ground_state": {"method": "r²SCAN", "program": "our DFT code", "energy_above_hull_meV_per_atom": 44, "magnetic_order": "none"}, "notes_on_the_results": {"notes": ["Within 1.5 eV of the Fermi level the density of states, per eV and atom and averaged over about 0.1 eV, is highest (0.82) at −0.95 eV. It stays above half of that from −2.28 to −0.33 eV, which reaches beyond those 1.5 eV. Within 1.5 eV of the Fermi level it is lowest (0.35) at +0.80 eV."]}, "run_times": {"this_property": ["Our DFT code, r²SCAN single point with density of states, 2 runs (9 atoms, 324 k-points, 2,048-point k-mesh for the density of states): 93 s to 1.8 min each on 16 vCPUs (Intel Xeon).", "Of these, the runs added for the analysis of the shells (methods run: r²SCAN) used 25 vCPU-minutes.", "Of these, the runs added for the analysis of the Fermi level (methods run: r²SCAN) used 29 vCPU-minutes.", "A calculation may also rest on runs that weren't added for it."]}}